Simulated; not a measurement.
{"series": "Crystals in Pm-3m with 1 C, 1 Sn and 3 X in the primitive cell: Hall coefficients", "what_changes": "the element X, and at times its site or the structure's type", "about": "These values are gathered from the members' own records, and the series may have further members that aren't given here. A pair of members is compared in the methods that have both. The methods disagree on it if two put it in opposite orders, each by more than any stated margin, and it's otherwise too close to tell if one is within that margin. Signs are counted likewise. A percentage is null where the mean size is within the margin. Agreement between methods doesn't show that they're right.", "quantities": [{"quantity": "the mean weak-field Hall coefficient at 295 K, for equal mean free paths, in 1e-10 m³/C", "methods_and_checks": ["Plane-wave PAW DFT, on perfect crystals at zero pressure, some of which may really be disordered, or stable only at another pressure or temperature. The main method is r²SCAN. Every method takes the main one's 0 K lattice. The transport is semiclassical, and the scattering isn't calculated: all states are assumed to have equal paths. The mean is a third of the Hall tensor's trace, and is negative for electrons. Our Hall coefficients missed their lab check, which was fixed beforehand for equal paths. In 15 nonmagnetic compounds at room temperature, two of them silicides and none an aluminide, the main method's differed from the measured ones by a median 59%, with one sign wrong, and 5 of 14 elements' signs were wrong too. For equal times the compounds' differed by 57%, with no sign wrong. With the phonons' own scattering they differed by 39%, with no sign wrong, in the 14 that gave a value. Most of the measurements are of films or were read off figures, and three doubtful ones were left out. Other studies of three of our worst misses, which we looked for only afterwards, differ from those used by up to tenfold and lie nearer to ours, so these figures may overstate our errors up to twofold."], "members": [{"member": "Sc3SnC (Pm-3m)", "note": "In HSE06 the program warned of a possible lower state, with a gap or unpaired spins, though true metals can get that warning too. None was searched for.", "r²SCAN": -3.87, "PBEsol": -4.18, "LAK": -3.8, "HSE06": -3.78, "r²SCAN with spin–orbit coupling": -3.87}, {"member": "Y3SnC (Pm-3m)", "note": "In HSE06 the program warned of a possible lower state, with a gap or unpaired spins, though true metals can get that warning too. None was searched for.", "r²SCAN": -6.89, "PBEsol": -6.25, "LAK": -5.89, "HSE06": -7.47, "r²SCAN with spin–orbit coupling": -6.97}, {"member": "Lu3SnC (Pm-3m)", "note": "In HSE06 the program warned of a possible lower state, with a gap or unpaired spins, though true metals can get that warning too. None was searched for.", "r²SCAN": -6.42, "PBEsol": -6.79, "LAK": -6.58, "HSE06": -6.81, "r²SCAN with spin–orbit coupling": -6.43}], "agreement": {"margin": 0.05, "all methods": {"on_each_member's_sign": {"agree": 3, "disagree": 0}, "on_each_pair's_order": {"agree": 2, "disagree": 1}}, "PBEsol against r²SCAN": {"on_each_member's_sign": {"agree": 3, "disagree": 0}, "on_each_pair's_order": {"agree": 2, "disagree": 1}, "mean_difference": -0.0133, "mean_absolute_difference_as_percent_of_the_mean_size": 7.7, "mean_absolute_difference_in_changes_between_members_as_percent_of_their_mean_size": 33.4}, "LAK against r²SCAN": {"on_each_member's_sign": {"agree": 3, "disagree": 0}, "on_each_pair's_order": {"agree": 2, "disagree": 1}, "mean_difference": 0.303, "mean_absolute_difference_as_percent_of_the_mean_size": 7.2, "mean_absolute_difference_in_changes_between_members_as_percent_of_their_mean_size": 38.4}, "HSE06 against r²SCAN": {"on_each_member's_sign": {"agree": 3, "disagree": 0}, "on_each_pair's_order": {"agree": 3, "disagree": 0}, "mean_difference": -0.293, "mean_absolute_difference_as_percent_of_the_mean_size": 6.2, "mean_absolute_difference_in_changes_between_members_as_percent_of_their_mean_size": 22.2}, "r²SCAN with spin–orbit coupling against r²SCAN": {"on_each_member's_sign": {"agree": 3, "disagree": 0}, "on_each_pair's_order": {"agree": 3, "disagree": 0}, "mean_difference": -0.03, "mean_absolute_difference_as_percent_of_the_mean_size": 0.5, "mean_absolute_difference_in_changes_between_members_as_percent_of_their_mean_size": 2.6}}}, {"quantity": "the mean weak-field Hall coefficient at 295 K, for equal relaxation times, in 1e-10 m³/C", "methods_and_checks": ["Plane-wave PAW DFT, on perfect crystals at zero pressure, some of which may really be disordered, or stable only at another pressure or temperature. The main method is r²SCAN. Every method takes the main one's 0 K lattice. The transport is semiclassical, and the scattering isn't calculated: all states are assumed to have equal times. The mean is a third of the Hall tensor's trace, and is negative for electrons. Our Hall coefficients missed their lab check, which was fixed beforehand for equal paths. In 15 nonmagnetic compounds at room temperature, two of them silicides and none an aluminide, the main method's differed from the measured ones by a median 59%, with one sign wrong, and 5 of 14 elements' signs were wrong too. For equal times the compounds' differed by 57%, with no sign wrong. With the phonons' own scattering they differed by 39%, with no sign wrong, in the 14 that gave a value. Most of the measurements are of films or were read off figures, and three doubtful ones were left out. Other studies of three of our worst misses, which we looked for only afterwards, differ from those used by up to tenfold and lie nearer to ours, so these figures may overstate our errors up to twofold."], "members": [{"member": "Sc3SnC (Pm-3m)", "note": "In HSE06 the program warned of a possible lower state, with a gap or unpaired spins, though true metals can get that warning too. None was searched for.", "r²SCAN": -4.13, "PBEsol": -4.36, "LAK": -3.84, "HSE06": -4.03, "r²SCAN with spin–orbit coupling": -4.12}, {"member": "Y3SnC (Pm-3m)", "note": "In HSE06 the program warned of a possible lower state, with a gap or unpaired spins, though true metals can get that warning too. None was searched for.", "r²SCAN": -6.47, "PBEsol": -6.04, "LAK": -5.75, "HSE06": -7.44, "r²SCAN with spin–orbit coupling": -6.47}, {"member": "Lu3SnC (Pm-3m)", "note": "In HSE06 the program warned of a possible lower state, with a gap or unpaired spins, though true metals can get that warning too. None was searched for.", "r²SCAN": -6.95, "PBEsol": -7.26, "LAK": -6.63, "HSE06": -8.05, "r²SCAN with spin–orbit coupling": -6.83}], "agreement": {"margin": 0.05, "all methods": {"on_each_member's_sign": {"agree": 3, "disagree": 0}, "on_each_pair's_order": {"agree": 3, "disagree": 0}}, "PBEsol against r²SCAN": {"on_each_member's_sign": {"agree": 3, "disagree": 0}, "on_each_pair's_order": {"agree": 3, "disagree": 0}, "mean_difference": -0.0367, "mean_absolute_difference_as_percent_of_the_mean_size": 5.5, "mean_absolute_difference_in_changes_between_members_as_percent_of_their_mean_size": 26.2}, "LAK against r²SCAN": {"on_each_member's_sign": {"agree": 3, "disagree": 0}, "on_each_pair's_order": {"agree": 3, "disagree": 0}, "mean_difference": 0.443, "mean_absolute_difference_as_percent_of_the_mean_size": 7.6, "mean_absolute_difference_in_changes_between_members_as_percent_of_their_mean_size": 15.2}, "HSE06 against r²SCAN": {"on_each_member's_sign": {"agree": 3, "disagree": 0}, "on_each_pair's_order": {"agree": 3, "disagree": 0}, "mean_difference": -0.657, "mean_absolute_difference_as_percent_of_the_mean_size": 12.4, "mean_absolute_difference_in_changes_between_members_as_percent_of_their_mean_size": 42.6}, "r²SCAN with spin–orbit coupling against r²SCAN": {"on_each_member's_sign": {"agree": 3, "disagree": 0}, "on_each_pair's_order": {"agree": 3, "disagree": 0}, "mean_difference": 0.0433, "mean_absolute_difference_as_percent_of_the_mean_size": 0.7, "mean_absolute_difference_in_changes_between_members_as_percent_of_their_mean_size": 4.3}}}, {"quantity": "the transverse magnetoresistance at 295 K, in 10 T and for a path of 10 nm, in %", "methods_and_checks": ["Plane-wave PAW DFT, on perfect crystals at zero pressure, some of which may really be disordered, or stable only at another pressure or temperature. The main method is r²SCAN. Every method takes the main one's 0 K lattice. The transport is semiclassical, and the scattering isn't calculated: all states are assumed to have equal paths. It's a mean over three axes at right angles, and has no lab check."], "members": [{"member": "Sc3SnC (Pm-3m)", "note": "In HSE06 the program warned of a possible lower state, with a gap or unpaired spins, though true metals can get that warning too. None was searched for.", "r²SCAN": 0.27, "PBEsol": 0.25, "LAK": 0.2, "HSE06": 0.2, "r²SCAN with spin–orbit coupling": 0.24}, {"member": "Y3SnC (Pm-3m)", "note": "In HSE06 the program warned of a possible lower state, with a gap or unpaired spins, though true metals can get that warning too. None was searched for.", "r²SCAN": 0.5, "PBEsol": 0.42, "LAK": 0.38, "HSE06": 0.5, "r²SCAN with spin–orbit coupling": 0.42}, {"member": "Lu3SnC (Pm-3m)", "note": "In HSE06 the program warned of a possible lower state, with a gap or unpaired spins, though true metals can get that warning too. None was searched for.", "r²SCAN": 0.42, "PBEsol": 0.53, "LAK": 0.42, "HSE06": 0.4, "r²SCAN with spin–orbit coupling": 0.41}], "agreement": {"margin": 0.01, "all methods": {"on_each_member's_sign": {"agree": 3, "disagree": 0}, "on_each_pair's_order": {"agree": 2, "disagree": 1}}, "PBEsol against r²SCAN": {"on_each_member's_sign": {"agree": 3, "disagree": 0}, "on_each_pair's_order": {"agree": 2, "disagree": 1}, "mean_difference": 0.00333, "mean_absolute_difference_as_percent_of_the_mean_size": 17.6, "mean_absolute_difference_in_changes_between_members_as_percent_of_their_mean_size": 82.6}, "LAK against r²SCAN": {"on_each_member's_sign": {"agree": 3, "disagree": 0}, "on_each_pair's_order": {"agree": 2, "disagree": 1}, "mean_difference": -0.0633, "mean_absolute_difference_as_percent_of_the_mean_size": 16.0, "mean_absolute_difference_in_changes_between_members_as_percent_of_their_mean_size": 52.2}, "HSE06 against r²SCAN": {"on_each_member's_sign": {"agree": 3, "disagree": 0}, "on_each_pair's_order": {"agree": 3, "disagree": 0}, "mean_difference": -0.03, "mean_absolute_difference_as_percent_of_the_mean_size": 7.6, "mean_absolute_difference_in_changes_between_members_as_percent_of_their_mean_size": 30.4}, "r²SCAN with spin–orbit coupling against r²SCAN": {"on_each_member's_sign": {"agree": 3, "disagree": 0}, "on_each_pair's_order": {"agree": 2, "disagree": 0, "too_close_to_tell": 1}, "mean_difference": -0.04, "mean_absolute_difference_as_percent_of_the_mean_size": 10.1, "mean_absolute_difference_in_changes_between_members_as_percent_of_their_mean_size": 30.4}}}]}